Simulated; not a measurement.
{"formula": "Co2RhAl8", "space_group": "Immm", "property": "plasma frequency and Fermi velocity", "method": {"name": "r²SCAN", "program": "The DFT code and BoltzTraP2 26.3.1", "known_error": "In our tests on 28 metals, its plasma frequencies missed the measured ones by 13% in the median and were mostly too high, most of all in the magnets Fe and FeSn, at 1.7 and 2.6 times the measured."}, "notes": ["BoltzTraP2 interpolated the bands from 249 irreducible k-points. The sums over the Fermi surface are at 300 K, without spin–orbit coupling. The plasma frequency is Drude's, unscreened. All electrons are taken to have one mean free path λ, which isn't calculated. Correlations that make electrons heavier are left out.", "The remaining notes are on the crystal's structure and ground state.", "r²SCAN puts the magnetic metals Cr, Fe and Co too low in energy beside many of their compounds, so one that has been made can seem unstable, most of all where that element is among its competing phases."], "structure": {"cell": {"a": 3.907, "b": 6.737, "c": 11.528}, "sites": [["Co", "4i", 0, 0, 0.3114], ["Rh", "2a", 0, 0, 0], ["Al", "4h", 0, 0.1904, 0.5], ["Al", "4j", 0.5, 0, 0.1507], ["Al", "8l", 0, 0.2821, 0.163]], "relaxed_in": "r²SCAN", "starting_structure": "a calculated one from the Alexandria database"}, "values": {"plasma_frequency_eV": 3.78, "rms_fermi_velocity_1e5_m_per_s": 6.0, "resistivity_times_mean_free_path_1e-16_ohm_m2": 22.0, "lowest_plasma_frequency_eV": 3.26, "highest_plasma_frequency_eV": 4.21, "resistivity_times_mean_free_path_along_best_axis_1e-16_ohm_m2": 18.3, "resistivity_times_mean_free_path_along_worst_axis_1e-16_ohm_m2": 31.0}, "ground_state": {"method": "r²SCAN", "program": "dft", "energy_above_hull_meV_per_atom": 87, "magnetic_order": "none"}, "notes_on_the_results": {"notes": ["The plasma frequency is 4.21 eV along a, 3.81 along b and 3.26 along c, with a root mean square of 3.78. On their own k-mesh, these sums have 0.21 states per eV and atom at the Fermi level.", "The resistivity times λ is 18.3 × 10⁻¹⁶ Ω m² along a, 20.2 along b and 31.0 along c, with a harmonic mean of 22.0."]}, "run_times": {"this_property": ["r²SCAN single point with band energies, 3 runs (11 atoms, 300 k-points): from 7 s (bands at 320 k-points) to 12 s (bands at 249 k-points) on 16 vCPUs, summing to 29 s.", "BoltzTraP2, band interpolation and Boltzmann transport, 2 runs (11 atoms, 4 bands): 6 s (249 irreducible k-points) and 7 s (93 irreducible k-points) on 4 vCPUs (AMD EPYC).", "Together these used 8.6 vCPU-minutes."]}}